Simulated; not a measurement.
{"formula": "FeSn2F6", "space_group": "P2_1/c", "property": "refractive index and optical absorption", "method": {"name": "r²SCAN+U by independent particles, moved to HSE06's gap, without excitons, local fields, phonons or spin–orbit coupling", "program": "dft", "known_error": "We have no test on magnets, and in our tests on 54 other crystals with direct gaps over 1.2 eV, it missed the refractive index measured below the gap by 3% on average."}, "notes": ["In a magnet one shift for all transitions is crude, and those within an ion's own shell, which colour many such crystals, are missing.", "The onsets share the error of HSE06's gap. In our tests on 44 magnetic insulators of 3d metals, HSE06 missed the measured gap, mostly an edge of absorption, by 0.7 eV on average, and was usually too wide.", "Coordinates of k are in the reciprocal axes of the conventional cell.", "The remaining notes are on the crystal's structure and ground state.", "In our tests on five chlorides and bromides, the gap in r²SCAN with a U was up to 1.5 eV too narrow. We have tested no fluoride, whose gap may be several eV too narrow.", "r²SCAN+U can choose the wrong magnetic order, or give one to a crystal that really has none."], "caution": "The crystal's structure or ground state is in some doubt; see the notes after the results.", "values": {"refractive_index_at_long_wavelengths": 1.63, "electronic_permittivity": 2.67, "refractive_index_at_589_nm": 1.67, "refractive_index_at_589_nm_by_polarisation": {"along b": 1.66, "at 23° from c": 1.67, "at 11° from a": 1.68}, "birefringence_at_long_wavelengths": 0.02, "birefringence_at_589_nm": 0.024, "abbe_number": 26, "onset_of_direct_absorption_at_1_per_μm_eV": 5.12, "onset_above_band_gap_eV": 1.6, "onset_of_direct_absorption_at_10_per_μm_eV": 5.34, "direct_absorption_at_589_nm_per_μm": 0, "efficiency_of_an_ideal_solar_cell_0.5_μm_thick_by_direct_absorption_percent": 0.1}, "structure": {"cell": {"a": 5.681, "b": 7.843, "c": 9.237, "beta": 123.97}, "sites": [["Fe", "2a", 0, 0, 0], ["Sn", "4e", 0.2807, 0.1265, 0.7489], ["F", "4e", 0.1945, 0.1158, 0.2443], ["F", "4e", 0.2891, 0.6914, 0.605], ["F", "4e", 0.308, 0.131, 0.9849]], "relaxed_in": "r²SCAN+U (U = 2.5 eV on Fe)", "starting_structure": "a calculated one from the Alexandria database"}, "ground_state": {"method": "r²SCAN+U", "program": "dft", "energy_above_hull_meV_per_atom": 35, "magnetic_order": "antiferromagnetic", "kind_of_order_is_decided_in_this_method": false}, "notes_on_the_results": {"notes": ["Every transition is moved up by 0.52 eV, which makes the least direct gap 3.52 eV, as in HSE06. That is also its band gap.", "The transition across r²SCAN+U's least direct gap, at the zone-boundary point k = (0.5, 0.5, −0.5), is forbidden or nearly so: its Kane energy 2|p|²/m is under 0.01 eV. The first transition at that point whose mean Kane energy is 1 eV or more lies 2.17 eV higher.", "Direct absorption that is under 1 per μm, but can still matter in a thick piece, begins at the least direct gap of 3.52 eV.", "The polarisations' onsets lie close together: their spread, from where one reaches 1 per μm to where all do, is 0.05 eV.", "Up to 11 eV, the mean ε₂, smoothed by 0.1 eV, has peaks of 4.0 at 6.1 eV, 2.3 at 8.0 eV and 1.9 at 9.9 eV.", "The remaining notes are on the crystal's structure and ground state.", "The magnetic order is undecided, since the lowest states are too close to rank with confidence."]}, "run_times": {"this_property": ["HSE06 single point with band energies (18 atoms, 24 k-points, bands at 5 k-points, spin-polarised): 59 s on 16 vCPUs (AMD EPYC).", "r²SCAN+U single point with independent-particle optics (18 atoms, 112 k-points, 163 bands, k·p interpolation between the k-points, spin-polarised): 70 s on 16 vCPUs (Intel Xeon).", "r²SCAN+U single point with independent-particle optics (18 atoms, 112 k-points, 1 k-point for the optics, 42 empty bands, spin-polarised): 82 s on 16 vCPUs (AMD EPYC).", "Together these used 56 vCPU-minutes."]}}